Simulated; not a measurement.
{"formula": "Ag4MnSb2S6", "space_group": "P2_1/c", "property": "electric field gradients and quadrupole couplings", "method": {"name": "r²SCAN", "program": "dft", "known_error": "In our tests on 74 crystals, none a known magnet or with a U, 83 quadrupole couplings lay typically 10% from the measured ones, but small ones can be far off, and in four salts with nearly degenerate d orbitals Fe's Mössbauer splittings were mostly 1.6 to 3 times too large."}, "notes": ["The gradients are for atoms at rest. Vzz is the tensor's principal value of largest size. A coupling is the size of eQVzz/h, for the isotope's tabulated quadrupole moment Q (Stone, IAEA, INDC(NDS)-0833, 2021). A site's number counts its element's sites in the structure's order.", "Spin–orbit coupling is left out, which can move the gradients at and beside Sb. In our tests it moved some heavy elements' by next to nothing, and Bi's in Bi₂Se₃ by over half.", "The gradients are those of the magnetic state, whose order, uneven filling of the orbitals or slight distortion can give a site a gradient or an asymmetry that the structure's symmetry forbids. Where it makes a site's atoms differ, the largest is given. An NQR line leaves out the hyperfine field of that order, which would split it.", "The remaining notes are on the crystal's structure and ground state.", "r²SCAN can choose the wrong magnetic order, or give one to a crystal that really has none."], "caution": "Some of these results are doubtful; see the notes after them.", "structure": {"cell": {"a": 6.667, "b": 8.03, "c": 12.294, "beta": 120.91}, "sites": [["Ag", "4e", 0.2491, 0.2009, 0.3198], ["Ag", "4e", 0.2595, 0.5336, 0.022], ["Mn", "2a", 0, 0, 0], ["Sb", "4e", 0.3436, 0.6548, 0.3116], ["S", "4e", 0.101, 0.592, 0.7236], ["S", "4e", 0.2591, 0.2374, 0.6039], ["S", "4e", 0.3463, 0.6747, 0.514]], "relaxed_in": "r²SCAN", "starting_structure": "a measured one from the Crystallography Open Database"}, "values": {"sites": {"Ag1": {"Vzz_1e21_V_per_m2": -3.5, "asymmetry": 0.87}, "Ag2": {"Vzz_1e21_V_per_m2": -18.0, "asymmetry": 0.21}, "Mn": {"Vzz_1e21_V_per_m2": 1.56, "asymmetry": 0.72, "isotope": "55Mn", "quadrupole_coupling_size_MHz": 12.5, "highest_NQR_line_MHz": 3.45}, "Sb": {"Vzz_1e21_V_per_m2": -24.4, "asymmetry": 0.18, "Vzz_axis": "at 59° to its shortest bond (to S)", "isotope": "121Sb", "quadrupole_coupling_size_MHz": 321, "highest_NQR_line_MHz": 95.6}, "S1": {"Vzz_1e21_V_per_m2": 10.2, "asymmetry": 0.43, "isotope": "33S", "quadrupole_coupling_size_MHz": 17.1, "highest_NQR_line_MHz": 8.8}, "S2": {"Vzz_1e21_V_per_m2": 9.56, "asymmetry": 0.86, "isotope": "33S", "quadrupole_coupling_size_MHz": 16.0, "highest_NQR_line_MHz": 8.97}, "S3": {"Vzz_1e21_V_per_m2": 10.0, "asymmetry": 0.55, "isotope": "33S", "quadrupole_coupling_size_MHz": 16.8, "highest_NQR_line_MHz": 8.8}}}, "ground_state": {"method": "r²SCAN", "program": "dft", "energy_above_hull_meV_per_atom": 17, "magnetic_order": "antiferromagnetic"}, "notes_on_the_results": {"notes": ["By Löwdin's projections, Sb's p orbital along the axis of Vzz holds 1.02 electrons, and the two across it 0.75 each on average. These counts move charge from anions to cations, so they compare only between sites with like neighbours, and to about 0.03 electron. In our tests such counts followed large changes of a gradient, but not always those of about 10%.", "Where the asymmetry is near 1, Vzz's sign and axis say little.", "The remaining notes are on the crystal's structure and ground state.", "Without a U, the gap in r²SCAN of a compound with moments on an open d shell can be several times too narrow."]}, "run_times": {"this_property": ["r²SCAN single point with electric field gradients (26 atoms, 72 k-points, spin-polarised): 68 s on 16 vCPUs (AMD EPYC).", "r²SCAN single point (26 atoms, 72 k-points, spin-polarised): 90 s on 16 vCPUs (AMD EPYC).", "Together these used 42 vCPU-minutes."]}}